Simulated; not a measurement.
{"formula": "CsSb2S4", "space_group": "P-1", "property": "electric field gradients and quadrupole couplings", "method": {"name": "r²SCAN+rVV10", "program": "dft", "known_error": "In our tests on 74 crystals, 83 quadrupole couplings of various elements lay typically 10% from the measured ones, and within 25% four times in five, though small ones can be far off."}, "notes": ["The gradients are for atoms at rest. Vzz is the tensor's principal value of largest size. A coupling is the size of eQVzz/h, for the isotope's tabulated quadrupole moment Q (Stone, IAEA, INDC(NDS)-0833, 2021). A site's number counts its element's sites in the structure's order.", "Spin–orbit coupling is left out, which can move the gradients at and beside Sb. In our tests it moved some heavy elements' by next to nothing, and Bi's in Bi₂Se₃ by over half.", "The remaining notes are on the crystal's structure and ground state.", "The gap in r²SCAN+rVV10 is typically 20 to 30% too narrow, by our tests."], "caution": "Some of these results are doubtful; see the notes after them.", "values": {"sites": {"Cs": {"Vzz_1e21_V_per_m2": -4.9, "asymmetry": 0.33, "isotope": "133Cs", "quadrupole_coupling_size_MHz": 0.407, "highest_NQR_line_MHz": 0.086}, "Sb1": {"Vzz_1e21_V_per_m2": -25.4, "asymmetry": 0.2, "Vzz_axis": "at 27° to its shortest bond (to S)", "isotope": "121Sb", "quadrupole_coupling_size_MHz": 333, "highest_NQR_line_MHz": 99.2}, "Sb2": {"Vzz_1e21_V_per_m2": -24.0, "asymmetry": 0.56, "Vzz_axis": "at 45° to its shortest bond (to S)", "isotope": "121Sb", "quadrupole_coupling_size_MHz": 315, "highest_NQR_line_MHz": 89.5}, "S1": {"Vzz_1e21_V_per_m2": 10.9, "asymmetry": 0.91, "isotope": "33S", "quadrupole_coupling_size_MHz": 18.3, "highest_NQR_line_MHz": 10.3}, "S2": {"Vzz_1e21_V_per_m2": 11.3, "asymmetry": 0.46, "isotope": "33S", "quadrupole_coupling_size_MHz": 19.0, "highest_NQR_line_MHz": 9.81}, "S3": {"Vzz_1e21_V_per_m2": -13.3, "asymmetry": 0.69, "isotope": "33S", "quadrupole_coupling_size_MHz": 22.4, "highest_NQR_line_MHz": 12.0}, "S4": {"Vzz_1e21_V_per_m2": 23.9, "asymmetry": 0.77, "isotope": "33S", "quadrupole_coupling_size_MHz": 40.1, "highest_NQR_line_MHz": 21.9}}}, "structure": {"cell": {"a": 6.383, "b": 6.738, "c": 9.598, "alpha": 80.46, "beta": 88.55, "gamma": 75.43}, "sites": [["Cs", "2i", 0.177, 0.1653, 0.0667], ["Sb", "2i", 0.1612, 0.1842, 0.5468], ["Sb", "2i", 0.4195, 0.5952, 0.6763], ["S", "2i", 0.0863, 0.4779, 0.7154], ["S", "2i", 0.2068, 0.8445, 0.4072], ["S", "2i", 0.3142, 0.928, 0.7644], ["S", "2i", 0.4084, 0.577, 0.0759]], "relaxed_in": "r²SCAN+rVV10", "starting_structure": "a calculated one from the Materials Project"}, "ground_state": {"method": "r²SCAN+rVV10", "program": "dft", "energy_above_hull_meV_per_atom": 0, "magnetic_order": "none"}, "notes_on_the_results": {"notes": ["By Löwdin's projections, Sb1's p orbital along the axis of Vzz holds 0.94 electrons, and the two across it 0.74 each on average; Sb2's p orbital along the axis of Vzz holds 0.98 electrons, and the two across it 0.75 each on average. These counts move charge from anions to cations, so they compare only between sites with like neighbours, and to about 0.03 electron. In our tests such counts followed large changes of a gradient, but not always those of about 10%.", "Where the asymmetry is near 1, Vzz's sign and axis say little."]}, "run_times": {"this_property": ["r²SCAN+rVV10 single point with electric field gradients (14 atoms, 120 k-points): 12 s on 16 vCPUs (AMD EPYC).", "r²SCAN+rVV10 single point (14 atoms, 120 k-points): 17 s on 16 vCPUs (AMD EPYC).", "Together these used 7.7 vCPU-minutes."]}}